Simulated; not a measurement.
{"formula": "CaBe2As2", "space_group": "P-3m1", "property": "electronic permittivity and Born charges", "method": {"name": "HSE06 perturbation theory, with the ions held, on the structure from r²SCAN", "program": "dft", "known_error": "In our tests of HSE06 on 19 crystals without moments, the electronic permittivity was typically 2% from the measured one, and at worst 35% too low."}, "notes": ["The indices and the reflectance, at normal incidence, hold well below the gap and above the vibrations, and the polarisability is by Clausius and Mossotti's relation. A single permittivity is a mean over directions, and the single index and the reflectance follow from the mean electronic permittivity. The principal indices are listed lowest first, and the birefringence is their spread.", "Tensors have x along a and y in the plane of a and b, and a Born tensor is that of the atom at its site's listed position, with a row for each direction of the field.", "The structure's stability wasn't tested in HSE06."], "caution": "Some of these results are doubtful; see the notes after them.", "values": {"electronic_permittivity": 8.84, "refractive_index": 2.97, "principal_refractive_indices": [2.944, 2.944, 3.029], "birefringence": 0.085, "reflectance_below_the_gap": 0.247, "electronic_polarisability_Å3_per_formula_unit": 15.2, "electronic_permittivity_tensor": [[8.67, 0, 0], [0, 8.67, 0], [0, 0, 9.17]], "born_charges_e": [{"site": "Ca", "mean": 2.51, "tensor": [[2.08, 0, 0], [0, 2.08, 0], [0, 0, 3.36]]}, {"site": "Be", "mean": 1.44, "tensor": [[1.5, 0, 0], [0, 1.5, 0], [0, 0, 1.32]]}, {"site": "As", "mean": -2.69, "tensor": [[-2.54, 0, 0], [0, -2.54, 0], [0, 0, -3.0]]}]}, "structure": {"cell": {"a": 3.873, "c": 6.788}, "sites": [["Ca", "1a", 0, 0, 0], ["Be", "2d", "1/3", "2/3", 0.3766], ["As", "2d", "1/3", "2/3", 0.7193]], "relaxed_in": "r²SCAN", "starting_structure": "a calculated one from the Materials Project"}, "ground_state": {"method": "r²SCAN", "program": "dft", "energy_above_hull_meV_per_atom": 0, "magnetic_order": "none"}, "notes_on_the_results": {"notes": ["Where the gap without exact exchange is narrow or closed, as it is here, HSE06's electronic permittivity can be far off.", "The remaining notes are on the crystal's structure and ground state.", "At its size, the gap in r²SCAN is typically 20 to 40% too narrow, by our tests, and can be under half the real one."]}, "run_times": {"this_property": ["HSE06 single point (5 atoms, 75 k-points): 4 s on 16 vCPUs (AMD EPYC).", "HSE06 DFPT permittivity and Born charges with their ground state (5 atoms, 75 k-points, 600-point k-mesh for the field's response in a reduced basis, 1,568-point k-mesh for the sum of the electric susceptibility, 18-point k-mesh for the exact exchange in that response): 4.9 min on 16 vCPUs (Intel Xeon).", "Together these used 79 vCPU-minutes."]}}